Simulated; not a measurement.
{"formula": "C10H9I3N2", "space_group": "P-1", "property": "effective masses", "method": {"name": "r²SCAN+rVV10 without spin–orbit coupling or phonons, as the bare bands' conductivity masses, averaged over each edge's carriers at 300 K", "program": "The DFT code and BoltzTraP2 26.3.1", "known_error": "We have no test on crystals of molecules, whose masses depend strongly on the functional, and whose real carriers often hop as small polarons."}, "notes": ["A carrier's mass is the harmonic mean over directions.", "The distance to the next band is the least at one k-point, among the states within 0.1 eV of the edge.", "Spin–orbit coupling on its heavy atoms can change the masses markedly.", "Coordinates of k are in the reciprocal axes of the conventional cell.", "The remaining notes are on the crystal's structure and ground state.", "With spin–orbit coupling a gap in r²SCAN+rVV10 is usually too narrow, so it needn't be nearer the real one than the gap without."], "caution": "Some of these results are doubtful; see the notes after them.", "values": {"electron_mass_mₑ": 0.42, "electron_masses_by_direction_mₑ": {"at 2° from b": 0.14, "at 20° from a": 11, "at 7° from the normal to the ab plane": 26}, "electron_density_of_states_mass_mₑ": 2.4, "effective_density_of_conduction_states_at_300_K_per_cm3": 9.5e+19, "conduction_bottom_at": "zone-boundary point k = (0.5, −0.5, 0.5)", "distance_to_the_next_conduction_band_eV": 0.0, "hole_mass_mₑ": 2.8, "hole_masses_by_direction_mₑ": {"at 5° from b": 1.9, "at 22° from the normal to the bc plane": 2.0, "normal to the ab plane": 25}, "hole_density_of_states_mass_mₑ": 5.0, "effective_density_of_valence_states_at_300_K_per_cm3": 2.8e+20, "valence_top_at": "near k = (−0.34, 0.17, 0.53)", "distance_to_the_next_valence_band_eV": 0.11}, "structure": {"cell": {"a": 8.76, "b": 9.647, "c": 9.451, "alpha": 109.05, "beta": 101.63, "gamma": 110.85}, "sites": [["C", "2i", 0.1102, 0.1734, 0.3776], ["C", "2i", 0.118, 0.0349, 0.3825], ["C", "2i", 0.1665, 0.4867, 0.3533], ["C", "2i", 0.172, 0.6335, 0.3585], ["C", "2i", 0.2299, 0.4792, 0.4971], ["C", "2i", 0.2357, 0.3289, 0.4974], ["C", "2i", 0.29, 0.619, 0.6408], ["C", "2i", 0.2872, 0.7595, 0.6349], ["C", "2i", 0.3688, 0.1957, 0.6163], ["C", "2i", 0.3674, 0.3385, 0.6178], ["H", "2i", 0.006, 0.1592, 0.2815], ["H", "2i", 0.0245, 0.9109, 0.2939], ["H", "2i", 0.1184, 0.3827, 0.2379], ["H", "2i", 0.1283, 0.6446, 0.2487], ["H", "2i", 0.2437, 0.9345, 0.5006], ["H", "2i", 0.3355, 0.6191, 0.7562], ["H", "2i", 0.3325, 0.8697, 0.7446], ["H", "2i", 0.4662, 0.1953, 0.7074], ["H", "2i", 0.4688, 0.4557, 0.7124], ["N", "2i", 0.2316, 0.7675, 0.4965], ["N", "2i", 0.2449, 0.0489, 0.5008], ["I", "2i", 0.2383, 0.4478, 0.9671], ["I", "2i", 0.2633, 0.1693, 0.0182], ["I", "2i", 0.2691, 0.8804, 0.061]], "relaxed_in": "r²SCAN+rVV10", "starting_structure": "a measured one from the Crystallography Open Database"}, "ground_state": {"method": "r²SCAN+rVV10", "program": "dft", "energy_above_hull_meV_per_atom": 220, "magnetic_order": "none"}, "notes_on_the_results": {"notes": ["HSE06 puts the valence top at zone-boundary point k = (0.5, −0.5, 0.5), so the holes' masses may differ from these.", "The remaining notes are on the crystal's structure and ground state.", "In our tests on crystals of molecules, so narrow a gap in r²SCAN+rVV10 was typically 25 to 40% narrower than HSE06's, which may itself be too narrow."]}, "run_times": {"this_property": ["r²SCAN+rVV10 single point with band energies, 7 runs (48 atoms, 18 k-points): from 12 s (bands at 50 k-points) to 97 s (bands at 320 k-points) on 16 vCPUs, summing to 5.9 min.", "BoltzTraP2, band interpolation and Boltzmann transport (48 atoms, 11 bands, 625 irreducible k-points): 35 s on 4 vCPUs (AMD EPYC).", "Together these used 96 vCPU-minutes."]}}